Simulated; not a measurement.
{"what": "The least recoil energy that knocks H off a surface, as in sputtering and in the ion step of plasma atomic layer etching", "surface": "bare W(110), then modified (added H: 4 in the cell, or 4.7 per nm²)", "kick": "It's given to the H atom, along the outward normal.", "series": "Other records change the material, its ending, the modifier, its coverage, the kicked atoms or the angle.", "method": "Born–Oppenheimer molecular dynamics in plane-wave PAW DFT, with r²SCAN in VASP, a cutoff of 400 eV and no dipole correction. It has a shifted 2×2 mesh, Gaussian smearing of 0.2 eV, whose free energy it follows, and the PAW files H and W.", "search": "The kicked atoms are given one common velocity, and the rest start still, at 0 K. Velocity Verlet moves them on VASP's forces, with no thermostat and a time step that keeps each move under about 0.1 Å. As bonds stretch, the electrons are solved again from spin-polarised starts, and a lower state is taken. A trial near the threshold then goes back to about where that state became the lower. The energy that it still gains is added to the outward motion of the kicked atoms and their ligands. A trial ends once the leading atom has turned back, or has come clear, with whatever it carries, by 2.5 Å more than the covalent radii's sum and at least 4 Å, or by 0.8 Å less once it's over the whole slab and pulled by under 0.2 eV/Å. One that does neither in 1.6 ps or 700 steps, or that nears the slab's next image, counts as not leaving. One that is clear counts as leaving if it has energy to spare. That is its kinetic energy along the normal, less the binding that remains and the numerical drift of the total energy, of which a hot molecule, or one with atoms that weren't kicked, is charged only its rise's share. The binding comes from the slab and the fragment calculated apart, each neutral and as it stands. Kicks are tried until one that takes it off and one that doesn't lie within 6%. That assumes that a stronger kick never does less, which can fail where the atom runs into others or can take them with it. Where that seemed likely, a weaker kick was tried too.", "limits": "This is one site and one direction, and counts only the first flight. What leaves is taken to be neutral, and the electrons stay in their lowest state that was found. Their total spin is free to change, which a real flight may be too quick for, and would then cost more. There are no vibrations, which would spread the threshold, and no spin–orbit coupling, which would lower it for a heavy open-shell atom. It isn't the ion energy at which sputtering begins, since an ion passes on only part of its energy, and that has to be turned outwards.", "check_against_measurements": "Three thresholds in r²SCAN were checked against electron-beam damage. A threshold's largest part is the energy to free an atom, which was checked by 24 elements' cohesive energies, without zero-point or spin–orbit terms. In r²SCAN those are a mean of 0.36 eV (6%) off, and the differences between elements 0.51 eV (25%), of which 94% have the right sign. The three thresholds meet the marks that were set beforehand, but those differences miss theirs, of 20%, so a comparison between elemental solids is rough. Its bonds to other elements weren't checked.", "slab": "W₆₀H₄, over 85 Å². The slab was cut from the bulk crystal, with 5 atomic layers. The lowest 2 are held at the bulk's places. The modified layer is the lowest, in r²SCAN+rVV10 in our DFT code, of those that learned potentials proposed after 7,551 trial structures. A plasma leaves a layer that is less ordered, and often thicker. Its lattice is r²SCAN+rVV10's, from our DFT code. Its free atoms were relaxed in r²SCAN in VASP, to a largest force of 0.03 eV/Å.", "threshold_in_r²SCAN": {"eV": 3.24, "between_eV": [3.155, 3.329], "found": "as the middle of those two kicks, to within 2.7%", "the_H_leaves_just_above_it_as": "H", "ratio_to_the_frozen_removal_energy": 1.02}, "the_kicked_atoms": {"about": "In r²SCAN, before the kick. Bonds are judged by distance, up to 1.25 times the covalent radii's sum, but none is counted between a compound's cations, and only one for an H on a non-metal. Bader's charges scatter by about 0.1 e between like atoms.", "kicked_mass_Da": 1.0, "depth_of_the_H_under_the_highest_atom_Å": 0.0, "bonds_to_the_rest_Å": {"H–W": [1.9, 2.01, 2.13]}, "Bader_charges_e": {"the_kicked_H": -0.43, "mean_of_the_atoms_that_hold_it": {"W": 0.18}}}, "frozen_removal_energy": {"about": "The energy to take the kicked atoms far away with every atom frozen, theirs and the slab's, as single points on the r²SCAN structure. The slab and the free atoms are each neutral, and each the lowest that a few starting spins led to. The other methods start from r²SCAN's electronic states, and only rVV10 has long-range dispersion. Nothing relaxes, so it's more than a desorption energy.", "eV": {"r²SCAN": 3.17, "r²SCAN+rVV10": 3.21, "PBEsol": 3.24, "RPBE": 2.89}, "the_methods": "agree that it costs energy", "spread_eV": 0.35, "spread_%_of_r²SCAN's": 10.9, "moments_in_r²SCAN_μB": {"free H": 1, "the slab that is left": 0.06}}, "trials_in_r²SCAN": [{"kick_eV": 3.155, "outcome": "the H turned back", "after_fs": 43, "steps_calculated": 43, "highest_rise_Å": 2.51, "gained_by_changes_of_spin_state_eV": 0.02, "drift_of_the_total_energy_%_of_the_kick": -0.3}, {"kick_eV": 3.329, "outcome": "H leaves", "after_fs": 21, "steps_calculated": 35, "highest_rise_Å": 2.62, "kinetic_energy_along_the_normal_eV": 0.17, "binding_that_remains_eV": 0.09, "spare_eV": 0.08, "gained_by_changes_of_spin_state_eV": 0.02, "drift_of_the_total_energy_%_of_the_kick": -0.2}, {"kick_eV": 4.739, "outcome": "H leaves", "after_fs": 11, "steps_calculated": 33, "highest_rise_Å": 2.57, "kinetic_energy_along_the_normal_eV": 1.62, "binding_that_remains_eV": 0.1, "spare_eV": 1.53, "gained_by_changes_of_spin_state_eV": 0.01, "drift_of_the_total_energy_%_of_the_kick": -0.2}], "the_slowest_flight_that_left": {"about": "In r²SCAN, after the kick of 3.329 eV. The rise, the kinetic energy and the pull are along the normal, for the centre of mass of the kicked atoms with any ligands that hung on them, less any that have broken away. Their moment is that within the PAW spheres, which hold only part of it.", "columns": ["fs", "rise_Å", "kinetic_energy_eV", "the_cell's_potential_energy_eV", "pull_back_eV_per_Å", "moment_μB"], "rows": [[2.19, 0.54, 2.77, 0.55, 1.79, 0.0], [4.75, 1.06, 1.71, 1.59, 2.04, 0.0], [8.2, 1.58, 0.75, 2.52, 1.66, 0.0], [13.24, 2.08, 0.35, 2.91, 0.53, 0.32], [20.04, 2.54, 0.18, 3.06, 0.23, 0.36]], "hardest_pull_eV_per_Å": 2.07, "at_a_rise_of_Å": 0.98, "as_H_comes_clear": {"angle_from_the_normal_deg": 33, "kinetic_energy_of_its_sideways_motion_eV": 0.07, "kinetic_energy_of_the_slab_eV": 0.01, "largest_move_of_an_atom_of_the_slab_Å": 0.04}}, "least_energy_of_a_particle_that_could_give_the_kick": {"about": "By the kinematics of one elastic head-on collision, from the r²SCAN threshold. They hold only for one direct hit from behind the atom, as by an electron that has crossed a thin foil, and aren't thresholds for a plasma's ions.", "an_ion_eV": {"He": 5.04, "Ne": 17.9, "Ar": 33.8, "Kr": 69.0, "Xe": 107.0}, "an_electron_keV": 1.49}, "tests_of_the_method": {"The frozen removal energy in r²SCAN on a shifted 4×4 mesh": {"eV": 3.15, "difference_eV": -0.02, "difference_%": -0.6}}, "structure": {"about": "In Å, with atoms counted from 0.", "cell": [[10.485, 0.0, 0.0], [-3.813, 8.088, 0.0], [0.0, 0.0, 24.0]], "symbols": ["W", "W", "W", "W", "W", "W", "W", "W", "W", "W", "W", "W", "W", "W", "W", "W", "W", "W", "W", "W", "W", "W", "W", "W", "W", "W", "W", "W", "W", "W", "W", "W", "W", "W", "W", "W", "W", "W", "W", "W", "W", "W", "W", "W", "W", "W", "W", "W", "W", "W", "W", "W", "W", "W", "W", "W", "W", "W", "W", "W", "H", "H", "H", "H"], "positions": [[-0.477, 4.718, 2.0], [0.0, 7.414, 2.0], [1.43, 0.674, 2.0], [1.906, 3.37, 2.0], [2.383, 6.066, 2.0], [4.289, 2.022, 2.0], [4.766, 4.718, 2.0], [5.242, 7.414, 2.0], [6.672, 0.674, 2.0], [7.149, 3.37, 2.0], [-2.86, 6.066, 2.0], [-0.953, 2.022, 2.0], [0.953, 5.392, 4.235], [5.242, 0.0, 4.235], [2.86, 1.348, 4.235], [3.336, 4.044, 4.235], [3.813, 6.74, 4.235], [5.719, 2.696, 4.235], [6.196, 5.392, 4.235], [0.0, 0.0, 4.235], [8.102, 1.348, 4.235], [-1.906, 4.044, 4.235], [-1.43, 6.74, 4.235], [0.477, 2.696, 4.235], [2.382, 6.064, 6.466], [6.675, 0.674, 6.469], [4.29, 2.022, 6.463], [4.768, 4.72, 6.466], [5.242, 7.413, 6.469], [7.15, 3.37, 6.468], [-2.857, 6.064, 6.47], [1.43, 0.672, 6.471], [-0.951, 2.022, 6.469], [-0.477, 4.716, 6.465], [0.0, 7.415, 6.467], [1.91, 3.368, 6.469], [3.814, 6.728, 8.704], [8.113, 1.339, 8.702], [5.711, 2.695, 8.704], [6.194, 5.392, 8.706], [-0.005, -0.002, 8.709], [-1.905, 4.036, 8.703], [-1.419, 6.728, 8.699], [2.863, 1.337, 8.708], [0.479, 2.699, 8.703], [0.947, 5.39, 8.703], [5.246, 0.0, 8.699], [3.344, 4.035, 8.696], [5.236, 7.422, 10.897], [-0.957, 1.998, 10.89], [7.157, 3.337, 10.835], [-2.812, 6.019, 10.858], [1.453, 0.633, 10.842], [-0.48, 4.718, 10.868], [0.0, 7.384, 10.873], [4.278, 2.04, 10.857], [1.939, 3.368, 10.856], [2.409, 6.049, 10.833], [6.697, 0.658, 10.86], [4.779, 4.702, 10.879], [4.008, -4.803, 11.938], [-4.574, 5.972, 11.945], [4.931, 0.581, 11.925], [-0.331, 0.595, 12.002]], "held_atoms": [0, 1, 2, 3, 4, 5, 6, 7, 8, 9, 10, 11, 12, 13, 14, 15, 16, 17, 18, 19, 20, 21, 22, 23], "kicked_atoms": [63], "direction_of_the_kick": [0, 0, 1], "moves_of_over_0.2_Å_by_the_end_of_the_trial_at_3.329_eV": {"H 63": [-0.45, 0.39, 2.62]}}, "run_times": ["r²SCAN relaxation in VASP (64 atoms): 1,087 s on 32 vCPUs (AMD EPYC).", "single point in VASP (r²SCAN), 6 runs (63 to 64 atoms): 217 to 880 s each on 32 vCPUs (AMD EPYC, Intel Xeon).", "single points of a free atom or molecule in VASP, in several spin states (r²SCAN) (1 atoms): 19 s on 16 vCPUs (Intel Xeon).", "a leg of a r²SCAN trajectory in VASP, 4 runs (64 atoms): 1,562 to 4,563 s each on 32 vCPUs (AMD EPYC, Intel Xeon).", "single points in VASP (r²SCAN, r²SCAN+rVV10, PBEsol, RPBE), 2 runs (63 to 64 atoms): 285 to 288 s each on 32 vCPUs (AMD EPYC).", "single points of a free atom or molecule in VASP, in several spin states (r²SCAN, r²SCAN+rVV10, PBEsol, RPBE) (1 atoms): 44 s on 16 vCPUs (Intel Xeon).", "r²SCAN single point in VASP, with Bader's charges by critic2 (64 atoms): 237 s on 32 vCPUs (Intel Xeon)."]}